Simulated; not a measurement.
{"what": "Modifying a surface, as before an etch: O replaced by S, on bare α-Al₂O₃(1-102)", "coverage": "10 exchanges in the cell, which is 8.2 per nm², or 2 for each (1×1) cell of the unreconstructed face", "series": "The coverage changes, through 1, 2, 5, 8, 10 and 15 in the cell.", "method": "Plane-wave PAW DFT in our DFT code, with a smooth cutoff centred on 570 eV, a Γ-centred 2×2 mesh, a dipole correction, and Gaussian smearing of 0.02 eV, extrapolated to zero. Slabs and gases were relaxed in r²SCAN+rVV10. RPBE, rev-vdW-DF2 and HSE06 are single points on the r²SCAN+rVV10 structures and lattice, and of those only rev-vdW-DF2 has dispersion. The cell keeps the untreated lattice, so a modified layer can be strained. Energies have no zero-point, thermal or spin–orbit terms, and none is a barrier. Each slab's energy had a search for lower electronic states, spin-polarised ones included (a lighter one in HSE06). Each gas is the lowest of a few shapes, in each functional's own lowest spin, which needn't be the measured ground state.", "starting_surface": "Al₆₀O₉₀, over 121.7 Å². The slab was cut from the bulk crystal, with 3 layers of five planes, of which the lowest is held. Its back is bare and relaxed.", "search": "Basin hopping with short anneals, on the learned potentials PET-MAD-XS and PET-MAD-S (1.6), which have no spin, tried 19,364 structures, with the added atoms on the surface, in its bonds and beneath it. From the lowest, 200 more were tried on another learned potential. The lowest structures at a neighbouring coverage (after a further search) were also tried here, first on a learned potential. The structure shown was missed by this coverage's own search, and found by a further search from a neighbouring coverage's lowest. The surface's own atoms could move, but none was added or lost beyond the exchange, which fixes only the net composition. A structure didn't count if a molecule had come off, if two like added atoms had bonded, if one lay among the held atoms, or if it stood over 6 Å above the starting top. DFT calculated 24 of them and relaxed 16, with PET-MAD-S choosing the optimiser's steps. The lowest in this cell needn't be the real surface's form, nor one that it can reach.", "known_errors": "This surface's values haven't been checked against measurements. On elemental metals, r²SCAN+rVV10 overbound 14 measured adatoms by a mean 12% of their bonds (0.41 eV), and RPBE erred by 5%. Against nine measured enthalpies of reactions among main-group gases, the bare electronic energies were off by a mean 2% (0.16 eV) in r²SCAN+rVV10, 8% in RPBE, 5% in rev-vdW-DF2 and 2% in HSE06. Against four of tungsten's fluorides, which also lack spin–orbit coupling, r²SCAN+rVV10 overbound by a mean 7% (0.9 eV). Removal energies haven't been checked against measurements, and aren't etch rates. They can jump by several eV between coverages, with how well the hole heals. Of about 1,600 whose remaining atoms another calculation also reached, a fifth were over 10% lower with the rest in its lowest known form. RPBE's removal energies can be far below the others'. In one test each on Si, TiN and HfO₂, relaxing the slabs in RPBE at its own volume raised them by 1, 5 and 19% (up to 0.65 eV), which closed under a fifth of that difference. A second search, twice as hard and from another seed, ended over 0.05 eV a cell above or below the first in 3 of 78 plain overlayers, and in 33 of 76 rebuilt layers. Those 33 differed by a median 3% of the mean reaction energy (0.04 eV), and four by over 10%. On the same structures and one k-point, VASP differed from our DFT code by a mean 0.7% in both 173 reaction energies (0.01 eV) and 100 removal energies (0.03 eV). Lower structures can still have been missed. A rebuilt layer's shift of levels depends on the structure that its search ended in, which all the methods share. In 76 such layers a second search moved it by a mean 22% (0.24 eV) in r²SCAN+rVV10, and by up to 2 eV, with a change of sign. It moved 78 plain overlayers' shifts by a mean 4%, and seven of those by 0.05 to 0.5 eV.", "lowest_structure_in_r²SCAN+rVV10": "Back bonds broken in the cell, besides those of the atoms that were exchanged: 23. Added atoms that lie beneath a neighbour: 1. Atoms other than H, N, O, S and halogens that lie over 1.2 Å from the starting places that they best match: 9 Al (up to 3.9 Å; 4 lifted by over 1.5 Å, and at most 2.2). With so many moved, another matching of the atoms could give far fewer broken and new bonds. New bonds among the surface's own atoms: 6 Al–O.", "reaction_energies_eV (negative is downhill)": [{"reaction": "O(surface) + H₂S(g) → S(surface) + H₂O(g)", "mean_from_the_starting_surface": {"r²SCAN+rVV10": 0.8, "RPBE": 0.42, "rev-vdW-DF2": 0.69, "HSE06": 0.63}, "methods_on_its_sign": "they agree", "mean_from_8_to_10_in_the_cell": {"r²SCAN+rVV10": 0.91, "RPBE": 0.47, "rev-vdW-DF2": 0.79, "HSE06": 0.67}}, {"reaction": "O(surface) + 1/2 S₂(g) → S(surface) + 1/2 O₂(g)", "mean_from_the_starting_surface": {"r²SCAN+rVV10": 2.47, "RPBE": 2.01, "rev-vdW-DF2": 2.35, "HSE06": 2.3}, "methods_on_its_sign": "they agree"}], "the_modified_layer": {"about": "All in r²SCAN+rVV10, as means over each group. For the surface's own atoms, two numbers are the values before and after the modification. Bonds are judged by distance. A back bond joins two of the starting surface's atoms, other than H and terminal groups, and counts as broken once it's 25% longer or another atom has gone into it. ICOHP (more negative for a stronger covalent bond, and not a bond energy) and the bond order ICOBI come from our DFT code's own, still provisional projection, and compare only between bonds of the same elements. Bader's charges are left out where their basins are in doubt. Löwdin's depend on the projection, and show only trends.", "added_atoms": [{"atoms": "5 S, bonded to 2 Al", "height_over_those_Å": 0.86, "Bader_charge_e": -1.52, "Löwdin_charge_e": -0.39, "S–Al": {"length_Å": 2.193, "range_Å": [2.14, 2.24], "ICOHP_eV": -6.47, "ICOBI": 0.92}}, {"atoms": "3 S, bonded to 3 Al", "height_over_those_Å": 1.06, "Bader_charge_e": -1.59, "Löwdin_charge_e": -0.34, "S–Al": {"length_Å": 2.329, "range_Å": [2.23, 2.56], "ICOHP_eV": -4.86, "ICOBI": 0.65}}, {"atoms": "1 S, bonded to 4 Al", "height_over_those_Å": 0.87, "Bader_charge_e": -1.63, "Löwdin_charge_e": -0.34, "S–Al": {"length_Å": 2.416, "range_Å": [2.25, 2.66], "ICOHP_eV": -4.06, "ICOBI": 0.51}}, {"atoms": "1 S, bonded to 3 Al, with at least one of those over 0.6 Å above it", "height_over_those_Å": 0.69, "Bader_charge_e": -1.57, "Löwdin_charge_e": -0.31, "S–Al": {"length_Å": 2.369, "range_Å": [2.28, 2.48], "ICOHP_eV": -4.88, "ICOBI": 0.67}}], "lowest_and_highest_added_atom_over_the_starting_top_Å": [-0.26, 2.58], "mean_distance_to_the_nearest_like_added_atom_Å": {"S": 3.48}, "the_surface's_atoms": [{"atoms": "5 Al, bonded to 1 S of the added atoms", "rise_Å": 0.39, "Bader_charge_e": [2.59, 2.53], "change_of_Löwdin_charge_e": -0.15, "back_bonds_an_atom": {"before": 5.6, "kept": 2.8, "broken": 0.6, "lost_in_the_exchange": 2.2, "new": {"O": 0.6}}, "kept_back_bonds": {"to": "O", "length_Å": [1.928, 1.845], "ICOHP_eV": [-4.49, -5.18], "ICOBI": [0.393, 0.472]}}, {"atoms": "2 Al, bonded to 2 S of the added atoms", "rise_Å": 0.51, "Bader_charge_e": [2.58, 2.52], "change_of_Löwdin_charge_e": -0.28, "back_bonds_an_atom": {"before": 5.0, "kept": 2.5, "broken": 1.0, "lost_in_the_exchange": 1.5, "new": {"O": 0.5}}, "kept_back_bonds": {"to": "O", "length_Å": [1.882, 1.84], "ICOHP_eV": [-4.83, -5.26], "ICOBI": [0.446, 0.482]}}, {"atoms": "1 lifted Al, bonded to 2 S of the added atoms", "rise_Å": 1.79, "Bader_charge_e": [2.58, 2.48], "change_of_Löwdin_charge_e": -0.32, "back_bonds_an_atom": {"before": 5.0, "kept": 1.0, "broken": 2.0, "lost_in_the_exchange": 2.0, "new": {"O": 1.0}}, "kept_back_bonds": {"to": "O", "length_Å": [1.891, 1.719], "ICOHP_eV": [-4.89, -6.38], "ICOBI": [0.46, 0.624]}}, {"atoms": "2 Al, bonded to 3 S of the added atoms", "rise_Å": 1.02, "Bader_charge_e": [2.58, 2.43], "change_of_Löwdin_charge_e": -0.5, "back_bonds_an_atom": {"before": 5.0, "kept": 1.0, "broken": 1.5, "lost_in_the_exchange": 2.5}, "kept_back_bonds": {"to": "O", "length_Å": [1.891, 1.775], "ICOHP_eV": [-4.89, -5.31], "ICOBI": [0.46, 0.532]}}, {"atoms": "3 lifted Al, bonded to 3 S of the added atoms", "rise_Å": 2.01, "Bader_charge_e": [2.58, 2.41], "change_of_Löwdin_charge_e": -0.54, "back_bonds_an_atom": {"before": 5.0, "kept": 0.7, "broken": 2.3, "lost_in_the_exchange": 2.0, "new": {"O": 0.3}}, "kept_back_bonds": {"to": "O", "length_Å": [1.772, 1.881], "ICOHP_eV": [-6.43, -4.41], "ICOBI": [0.598, 0.444]}}], "broken_back_bonds_in_the_cell": 23}, "levels_eV": {"about": "The edges are the highest filled and lowest empty levels on the mesh, from the vacuum over the top face. The whole slab's are often states of its untreated back, so the upper half's take only levels with a third or more of their weight above about the starting slab's middle, and can jump by 1 eV or more as a level crosses that share. They are a thin slab's, which may be surface states, and aren't the bulk's ionisation energy or electron affinity.", "edges": {"r²SCAN+rVV10": {"before": {"whole_slab": [-6.56, -1.76], "upper_half": [-6.56, -1.76]}, "after": {"whole_slab": [-6.89, -3.91], "upper_half": [-6.89, -3.52]}}, "HSE06": {"before": {"whole_slab": [-7.35, -1.57], "upper_half": [-7.35, -1.57]}, "after": {"whole_slab": [-7.35, -3.76], "upper_half": [-7.35, -3.27]}}}, "rise_of_the_vacuum_level_over_the_held_atoms'_potential": {"r²SCAN+rVV10": 2.19, "RPBE": 2.12, "rev-vdW-DF2": 1.99, "HSE06": 2.24}}, "other_structures": {"others_that_r²SCAN+rVV10_relaxed_to_within_0.01_to_0.2_eV_a_cell": 3, "some_with_other_sites_or_bonds (which needn't be the next lowest)": [{"r²SCAN+rVV10_energy_above_this_one_eV_a_cell": 0.03, "added_atoms": "5 S bonded to 3 Al; 4 S bonded to 2 Al; 1 S bonded to 3 Al, with at least one of those over 0.6 Å above it. Broken bonds of the surface's own: 14. New ones: 5."}, {"r²SCAN+rVV10_energy_above_this_one_eV_a_cell": 0.24, "added_atoms": "4 S bonded to 2 Al; 4 S bonded to 3 Al; 1 S bonded to 2 Al, with at least one of those over 0.6 Å above it; 1 S bonded to 3 Al, with at least one of those over 0.6 Å above it. Broken bonds of the surface's own: 14. New ones: 3."}, {"r²SCAN+rVV10_energy_above_this_one_eV_a_cell": 3.45, "added_atoms": "10 S bonded to 3 Al. Broken bonds of the surface's own: 0."}]}, "structure": {"about": "Relaxed in r²SCAN+rVV10, in Cartesian Å, and without its 80 deepest atoms.", "cell": [[10.798, 0.0, 0.0], [0.674, 11.272, 0.0], [0.0, 0.0, 28.0]], "added": ["S 2.29 1.06 13.57", "S 3.62 8.75 13.50", "S 6.66 4.08 13.45", "S 8.79 7.04 13.41", "S 10.79 4.14 13.13", "S 10.92 10.11 13.05", "S 3.27 4.16 12.12", "S 7.16 9.91 11.95", "S 8.49 1.78 11.68", "S 4.75 1.60 10.74"], "others": ["Al 8.62 4.81 12.81", "Al 2.51 10.46 12.65", "Al 10.55 8.01 12.38", "Al 1.59 2.69 12.34", "O 1.22 7.16 12.11", "Al 9.20 10.80 11.67", "Al 2.75 8.08 11.66", "Al 6.50 2.95 11.55", "Al 8.03 7.92 11.49", "Al 1.77 5.58 11.46", "O 8.73 4.71 11.04", "O 2.66 9.73 10.87", "O 9.69 8.31 10.79", "O 0.78 2.40 10.72", "Al 10.14 3.61 10.71", "O 2.97 6.76 10.51", "O 0.57 4.99 10.28", "O 7.19 6.96 10.24", "O 6.39 3.98 10.09", "O 9.64 10.80 9.96", "Al 7.69 5.19 9.62", "Al 4.70 3.64 9.33", "Al 8.75 1.22 9.31", "Al 10.39 9.24 9.30", "Al 5.78 0.20 9.27", "Al 2.62 10.40 9.23", "Al 1.67 2.37 9.22", "O 9.40 2.95 9.13", "Al 3.88 6.80 9.07", "Al 6.71 8.16 9.05", "Al 10.90 6.05 9.02", "O 2.41 0.81 8.94", "O 4.99 8.17 8.89", "O 2.89 3.59 8.89", "O 7.14 9.87 8.86", "O 0.59 7.73 8.85", "O 9.20 5.93 8.84", "O 7.07 1.31 8.81", "O 4.79 5.39 8.81", "O 0.97 10.31 8.80", "O 0.77 2.80 7.64", "O 7.24 5.12 7.64", "O 3.49 9.98 7.63", "O 4.89 0.53 7.63", "O 9.50 0.96 7.58", "O 5.30 3.21 7.57", "O 9.67 9.53 7.57", "O 1.08 5.51 7.57", "O 3.06 7.30 7.54", "O 7.63 7.76 7.54", "Al 9.72 2.88 7.33", "Al 2.20 4.04 7.24", "Al 3.09 0.62 7.23", "Al 6.39 1.79 7.21", "Al 7.90 9.68 7.18", "Al 8.70 6.26 7.18", "Al 11.19 10.78 7.17", "Al 5.48 5.12 7.17", "Al 1.27 7.45 7.17", "Al 4.54 8.56 7.15"]}, "beyond_DFT": {"method": "The RPA is exact exchange and the random-phase approximation's correlation on PBEsol's orbitals, in our DFT code, as single points without spin on the r²SCAN+rVV10 structures, and rSE adds renormalised single excitations. The slabs have one shifted k-point, or 2×2 where that needed a large correction, and 10 Å or more of vacuum, and the response a cutoff of 200 eV, with our DFT code's own corrections for the mesh and that cutoff. A 2×2 mesh moved three such energies by at most 2%, and six with large corrections by 1 to 22% (about 0.02 eV at most). 400 eV moved three on Si(100) by about 1%. These values haven't been checked against measurements.", "k_mesh": "1×1", "reaction": "O(surface) + H₂S(g) → S(surface) + H₂O(g)", "mean_from_the_starting_surface_eV": {"RPA": 0.8, "RPA+rSE": 0.94}}, "run_times": ["r²SCAN+rVV10 relaxation of the starting surface in our DFT code, with other functionals' single points (150 atoms): 1,498 s on 16 vCPUs (Intel Xeon).", "r²SCAN+rVV10 relaxations of a gas in our DFT code, with other functionals' single points, 4 runs (2 to 3 atoms): 143 to 800 s each on 8 vCPUs (AMD EPYC).", "relaxations with the treatment undone, on the learned potential PET-MAD-S (1.6): 178 s on 16 vCPUs (Intel Xeon 6975P-C).", "HSE06 single points in our DFT code, from r²SCAN+rVV10's states (150 atoms): 586 s on 32 vCPUs (Intel Xeon).", "basin hopping on the learned potentials PET-MAD-XS and PET-MAD-S (1.6), 4 runs (150 atoms): 4,006 to 8,058 s each on 16 vCPUs (AMD EPYC, Intel Xeon).", "random changes to structures, with no calculation: 10 s on 4 vCPUs (AMD EPYC).", "relaxations with a learned potential, and not DFT, 3 runs (150 atoms): 3 to 18 s each on one shared H100.", "r²SCAN+rVV10 relaxations of a coverage's candidates in our DFT code, with other functionals' single points, 2 runs (150 atoms): 1,157 to 2,032 s each on 16 vCPUs (AMD EPYC, Intel Xeon 6975P-C).", "HSE06 single points in our DFT code, from r²SCAN+rVV10's states (150 atoms): 33 s on one H100.", "the RPA on PBEsol's orbitals, in our DFT code, 4 runs (3 to 150 atoms): 13 to 54 s each on one H100."]}